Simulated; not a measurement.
{"stack_from_the_bottom_up": "Ru(0001) | NbSi2(0001)", "subject": "The electrical resistance and the adhesion of a clean, sharp join of two conductors, as at the floor of a via in a chip's wiring.", "series": ["Sharp joins with Ru(0001) (what changes is the other conductor, and with it the match of the lattices)", "Sharp joins with NbSi2(0001) (what changes is the other conductor, and with it the match of the lattices)"], "method": {"structure": "Plane-wave PAW r²SCAN in our DFT code, at 0 K, with a smooth cutoff centred on 450 eV and no spin–orbit coupling. The slab has 30 atoms and 19 Å², with vacuum beyond it and a dipole correction. Its crystals share one plane lattice, at which each bulk was relaxed along the normal. Each lead's outer planes keep that bulk's spacing, and the upper ones move as one block. The rest was relaxed with 36 k-points in the plane and 0.2 eV of Gaussian smearing, without spin.", "search": "The learned potentials PET-MAD-XS and PET-MAD proposed forms, in 810 relaxations and short anneals. Those varied each crystal's translation and twin, and the number of each lead's atoms at its face (by whole formula units), which come from or go to its bulk. The first, independent searches ended 0.00 and 0.01 J/m² over PET-MAD's lowest, and others went on from their forms, so a lower one may well exist. r²SCAN relaxed 3 forms, and the lowest that kept both leads' crystals whole is given, whose start PET-MAD had put 0.24 J/m² over its own. The faces, their terminations and orientation, and the repeat were chosen, and not searched. The interfaces were kept sharp, so mixing and reaction weren't tried.", "resistance": "Landauer transmission at zero bias between two semi-infinite perfect crystals, from plane-wave PAW DFT in our DFT code, in r²SCAN, PBEsol and LAK (the meta-GGA of Lebeda, Aschebrock and Kümmel), all on one structure. The junction's potential comes from a slab of 72 atoms, with about 15 Å or more of each crystal, k-points that span 38 Å or more, a Gaussian smearing of 0.1 eV and no search for lower electronic states. Each crystal's potential comes from a bulk run of its own. The plane waves fade out smoothly around 450 eV in r²SCAN, 360 eV in PBEsol and 570 eV in LAK. The conductance per area, G, is averaged over the electrons' energies at 300 K, with the atoms at rest, and is summed over 244 inequivalent k-points in r²SCAN, on a fixed mesh of 22×22. With G₁ and G₂ the perfect crystals' ballistic conductances, the specific resistance is 1/G − (1/G₁ + 1/G₂)/2, a formula that takes the arriving electrons' directions to be randomised. 1 fΩ m² is 10⁻¹⁵ Ω m².", "adhesion": "The work of adhesion parts two materials. A bare lead is left with a perfect, pure face, for which any atoms come from or go to its bulk. Each half keeps the stack's plane lattice, and was shaken and relaxed by r²SCAN, with no search for reconstructions. The energies are single points with 84 k-points and 0.15 eV of smearing, extrapolated to none, each with a search for lower electronic states, which tries other magnetic orders in r²SCAN only. PBEsol and RPBE use r²SCAN's structures, scaled evenly to their own mean volume of the two leads."}, "checks_and_errors": {"resistance": "This method missed its lab check. On sharp joins of 27 pairs of elemental metals, the main method differed from the resistances measured in cold, mostly sputtered multilayers by a factor of 1.8 on average, with 16 too high, and several off by over threefold. A magnet counted by a quarter of the sum of its two spins' resistances. Without the 4 pairs that mix most in those samples the mean factor was 1.6. Where two pairs' measurements differ by over 75%, it ordered them rightly 83% of the time. Through a layer of h-BN it was many orders of magnitude under the one measurement, whose transferred sheet may not have been in clean contact. We found no usable measurement for a conducting liner, a residue or a compound's join. As a second code, SIESTA with TBtrans repeated 88 of our smaller junctions in PBEsol, on the same structures and by the same formula. Of those, 53 had a liner or residue, and 81 were drawn at random. It gave no result on 2 more. It hadn't finished 2 more. Our DFT code's whole resistance differed from SIESTA's by a median 1.9%, and by at most 17%.", "adhesion": "Works of adhesion missed our lab check, on 12 similar pairs, nearly all with Cu. Clean cells at 0 K differed from the measurements, most of which were made hot, by 99% of their size on average (10 too high).", "our_tests_of_these_stacks": "In 12 stacks, longer leads with refined k-points moved the resistance by under 4%, but by 9% through graphene. In eight, denser k-points moved the work by under 1%. Relaxing 4 Å more of each lead moved the work by up to 3%, and the resistance by up to 4% in six joins and by 5, 9 and 21% through three crystalline films. In 12 joins drawn at random, a search of twice the effort from another seed found a form over 0.01 J/m² lower once, by 0.02 J/m². Another orientation can change both values far more. ", "limits": "A real join is often rough, mixed or contaminated. A small repeat has no widely spaced misfit dislocations, and fixes the crystals' orientation and strain."}, "layers_in_r²SCAN": {"lower Ru": {"crystal": "hcp", "surface_cells": 3, "principal_strains_in_the_plane_percent": [1.2, 1.2], "strain_along_the_normal_percent": -0.6}, "upper NbSi2": {"crystal": "C40", "surface_cells": 1, "principal_strains_in_the_plane_percent": [-1.2, -1.2], "strain_along_the_normal_percent": 0.4, "least_angle_between_its_closest_rows_and_those_of_the_crystal_below_deg": 0}, "atoms_added_to_the_lower_and_the_upper_lead's_perfect_face": [0, 0]}, "resistance": {"by_method": {"r²SCAN": {"specific_resistance_fOhm_m2": 3.35, "conductance_per_fOhm_m2": 0.1965, "perfect_crystal's_ballistic_conductance_per_fOhm_m2": {"lower Ru": 1.68, "upper NbSi2": 0.347}, "percent_of_channels_reflected": {"lower Ru": 88.3, "upper NbSi2": 43.3}, "percent_that_must_reflect_for_want_of_a_channel_at_the_same_wavevector_of_this_cell": {"lower Ru": 80.0, "upper NbSi2": 2.0}, "change_in_the_resistance_on_every_other_k_point_percent": 4.8}, "PBEsol": {"specific_resistance_fOhm_m2": 3.23, "conductance_per_fOhm_m2": 0.2038, "perfect_crystal's_ballistic_conductance_per_fOhm_m2": {"lower Ru": 1.66, "upper NbSi2": 0.362}, "percent_of_channels_reflected": {"lower Ru": 87.8, "upper NbSi2": 43.7}, "percent_that_must_reflect_for_want_of_a_channel_at_the_same_wavevector_of_this_cell": {"lower Ru": 78.0, "upper NbSi2": 0.0}, "change_in_the_resistance_on_every_other_k_point_percent": 5.9}, "LAK": {"specific_resistance_fOhm_m2": 3.45, "conductance_per_fOhm_m2": 0.1915, "perfect_crystal's_ballistic_conductance_per_fOhm_m2": {"lower Ru": 1.69, "upper NbSi2": 0.339}, "percent_of_channels_reflected": {"lower Ru": 88.7, "upper NbSi2": 43.4}, "percent_that_must_reflect_for_want_of_a_channel_at_the_same_wavevector_of_this_cell": {"lower Ru": 80.0, "upper NbSi2": 0.0}, "change_in_the_resistance_on_every_other_k_point_percent": 5.1}}, "range_across_methods_as_percent_of_their_mean": 6.7, "what_it_adds_to_a_via_of_10_by_10_nm_in_r²SCAN_ohm": 33.5, "specific_resistance_if_the_join_scattered_every_electron_at_random_from_r²SCAN's_leads_fOhm_m2": 1.74}, "adhesion": {"lower Ru | upper NbSi2": {"work_of_adhesion_J_m2": {"r²SCAN": 5.06, "PBEsol": 5.3, "RPBE": 4.34}, "work_functions_of_the_parted_faces_in_r²SCAN_eV": {"lower half": 4.91, "upper half": 4.0}}}, "with_copper_for_comparison": {"Cu(111) | Ru(0001)": {"specific_resistance_fOhm_m2": {"r²SCAN": 1.05, "PBEsol": 1.06, "LAK": 1.04}, "work_of_adhesion_J_m2": {"r²SCAN": 3.33, "PBEsol": 3.56, "RPBE": 2.57}}, "Cu(111) | NbSi2(0001)": {"specific_resistance_fOhm_m2": {"r²SCAN": 5.0, "PBEsol": 4.73, "LAK": 5.19}, "work_of_adhesion_J_m2": {"r²SCAN": 3.26, "PBEsol": 3.48, "RPBE": 2.56}}}, "bonds_and_charges_in_r²SCAN": {"lower Ru | upper NbSi2": {"spacing_of_the_two_first_layers_A": 2.12, "their_ranges_of_heights_A": [0.3, 0.13], "pairs_of_the_two_materials": {"Ru-Si": {"shortest_A": 2.36, "within_3.07_A": {"per_nm2": 20.6, "mean_A": 2.45}}, "Ru-Nb": {"shortest_A": 2.68, "within_3.48_A": {"per_nm2": 20.6, "mean_A": 2.89}}}, "atoms_at_the_interface": {"lower Ru": {"Ru": {"atoms": 3, "mean_bader_charge_e": -0.29}}, "upper NbSi2": {"Nb": {"atoms": 1, "mean_bader_charge_e": 1.01}, "Si": {"atoms": 2, "mean_bader_charge_e": -0.06}}}}, "the leads' deeper relaxed planes": {"lower Ru": {"Ru": {"atoms": 6, "mean_bader_charge_e": 0.0}}, "upper NbSi2": {"Nb": {"atoms": 2, "mean_bader_charge_e": 0.88}, "Si": {"atoms": 4, "mean_bader_charge_e": -0.45}}}, "net_bader_charge_e_per_nm2": {"lower Ru": -4.3, "upper NbSi2": 4.3}}, "structure": {"about": "The relaxed slab. Its first 6 atoms and its next 6 are perfect crystal, which the lower and the upper lead continue.", "cell_A": [[4.7391, 0.0, 0.0], [-2.3696, 4.1042, 0.0], [0.0, 0.0, 33.0]], "atoms_A": [["Ru", 0.0, 0.0, 8.618], ["Ru", 0.0, 2.736, 8.618], ["Ru", 2.37, 1.368, 8.618], ["Ru", -1.58, 2.736, 6.5], ["Ru", 0.79, 1.368, 6.5], ["Ru", 3.159, 0.0, 6.5], ["Nb", -0.402, 3.42, 23.743], ["Si", 4.283, 0.715, 23.743], ["Si", 2.022, 2.021, 23.743], ["Nb", 1.967, 3.42, 25.947], ["Si", -0.456, 2.021, 25.947], ["Si", 2.022, 0.715, 25.947], ["Ru", 0.819, 4.089, 14.896], ["Ru", -1.544, 2.738, 14.898], ["Ru", 0.806, 1.357, 15.195], ["Ru", 4.732, 0.003, 12.838], ["Ru", -0.003, 2.735, 12.825], ["Ru", 2.363, 1.375, 12.839], ["Ru", -1.578, 2.74, 10.716], ["Ru", 0.788, 1.368, 10.747], ["Ru", 3.159, 0.0, 10.715], ["Nb", 3.158, 1.362, 17.197], ["Si", 0.739, 2.798, 17.07], ["Si", -1.541, 4.033, 17.079], ["Nb", 1.969, 3.424, 19.343], ["Si", -0.374, 2.136, 19.343], ["Si", 1.941, 0.606, 19.34], ["Nb", 0.783, 1.367, 21.547], ["Si", 3.133, 2.663, 21.551], ["Si", 3.171, 0.072, 21.551]]}, "run_times": ["r²SCAN relaxation of a bulk crystal, in our DFT code (2 atoms): 7 s on 8 vCPUs (AMD EPYC).", "r²SCAN relaxation of a bulk crystal, in our DFT code (9 atoms): 19 s on 16 vCPUs (Intel Xeon).", "r²SCAN relaxation of the bulk crystals on their common plane lattice, in our DFT code (9 atoms): 32 s on 16 vCPUs (AMD EPYC).", "search for the stack's forms with the learned potentials PET-MAD-XS and PET-MAD, 4 runs (30 atoms): 92 to 171 s each on 16 vCPUs (AMD EPYC, Intel Xeon).", "r²SCAN relaxation of the stack, in our DFT code, 3 runs (30 atoms): 55 to 246 s each on 16 vCPUs (AMD EPYC, Intel Xeon).", "r²SCAN single point, in our DFT code, 3 runs (15 to 30 atoms): 160 to 344 s each on 16 vCPUs (AMD EPYC).", "r²SCAN relaxation of one of the parted halves, in our DFT code, 2 runs (15 atoms): 13 to 18 s each on 16 vCPUs (AMD EPYC).", "PBEsol relaxation of a bulk crystal, in our DFT code (2 atoms): 10 s on 8 vCPUs (AMD EPYC).", "PBEsol relaxation of a bulk crystal, in our DFT code (9 atoms): 12 s on 16 vCPUs (AMD EPYC).", "PBEsol single point, in our DFT code, 3 runs (15 to 30 atoms): 86 to 795 s each on 16 vCPUs (AMD EPYC, Intel Xeon).", "RPBE relaxation of a bulk crystal, in our DFT code (2 atoms): 7 s on 8 vCPUs (AMD EPYC).", "RPBE relaxation of a bulk crystal, in our DFT code (9 atoms): 26 s on 16 vCPUs (Intel Xeon).", "RPBE single point, in our DFT code, 3 runs (15 to 30 atoms): 54 to 182 s each on 16 vCPUs (AMD EPYC).", "r²SCAN transmission in our DFT code (72 atoms): 1,653 s on 16 vCPUs (Intel Xeon).", "PBEsol transmission in our DFT code (72 atoms): 787 s on 16 vCPUs (Intel Xeon).", "LAK transmission in our DFT code (72 atoms): 500 s on 16 vCPUs (AMD EPYC)."]}